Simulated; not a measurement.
{"formula": "In2CrS4", "space_group": "Imma", "property": "magnetic ground state among collinear orders", "method": {"name": "r²SCAN", "program": "dft", "known_error": "On metals of V to Ni other than oxides and halides in our tests, it told rightly whether a magnet has a net moment or is an antiferromagnet in 82 of 96, made strong magnets' net moments 14% too large on average, and gave moments to 13 of 22 that have no magnetic order. Its competing phases and elements may have used one too. Put on one zero, their energies agreed within 0.13 meV per atom in nine of ten, but about one magnetic run in fifty ended in another state."}, "notes": ["The moments are spins alone, and a site's is that within a sphere whose radius is about 0.4 of its atom's shortest bond.", "r²SCAN can give a metal moments that are too large, or that the real one lacks, and can choose the wrong order."], "caution": "Some of these results are doubtful; see the notes after them.", "values": {"magnetic_order": "antiferromagnetic", "kind_of_order_is_decided_in_this_method": false, "net_moment_μB_per_formula_unit": 0.0, "site_moments_μB": {"Cr": [3.32, -3.32]}, "list_of_orders": [{"order": "the ground state's order (spins opposed in all of the Cr–Cr pairs at 3.64 Å and all at 6.72 Å)", "energy_meV_per_magnetic_atom": -16.3}, {"order": "parallel spins", "energy_meV_per_magnetic_atom": 0}, {"order": "spins opposed in none of the Cr–Cr pairs at 3.64 Å and half at 6.72 Å", "energy_meV_per_magnetic_atom": 3.7}, {"order": "spins opposed in all of the Cr–Cr pairs at 3.64 Å and half at 6.72 Å", "energy_meV_per_magnetic_atom": 6.1}]}, "structure": {"cell": {"a": 7.289, "b": 7.524, "c": 11.145}, "sites": [["In", "4a", 0, 0, 0], ["In", "4e", 0, 0.25, 0.6387], ["Cr", "4c", 0.25, 0.25, 0.25], ["S", "8h", 0, 0.0293, 0.2369], ["S", "8i", 0.2463, 0.25, 0.0127]], "relaxed_in": "r²SCAN", "starting_structure": "a calculated one from the Materials Project"}, "ground_state": {"method": "r²SCAN", "program": "dft", "energy_above_hull_meV_per_atom": 45}, "notes_on_the_results": {"notes": ["By their coarse meshes of k-points, the list's energies can be several meV off.", "Learned potentials relaxed some other structures of this formula and put them higher, and DFT didn't calculate them, so one may still be lower.", "The magnetic order is undecided, since the lowest states are too close to rank with confidence. One of them has a net moment of 3.7 μB per formula unit, and the values are for another. Spins are opposed in all of the Cr–Cr pairs at 3.64 Å. The spins form alternating (101) layers, 3.1 Å apart.", "This is the lowest state found from 15 collinear starts. The list's distances and energies, per Cr, are from rougher runs with fewer k-points, on one structure close to the final one. With the two compared states relaxed and with the full k-points, this state lies 3.4 meV per Cr below parallel spins. The list leaves out further states, from +8.8 up.", "The ground state's bands, in r²SCAN, touch or overlap only slightly, and that functional can close a real gap."]}}